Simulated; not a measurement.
{"film": "amorphous In–Ga oxide (In:Ga = 3:1)", "defect": "an oxygen vacancy", "method": "Plane-wave PAW DFT in VASP 6.6.1, with the potentials In_d, Ga_d_GW, Zn, O and H, at 450 eV, in a periodic amorphous cell of about 72 metal atoms, made self-consistent at the one k-point (¼, ¼, ¼). Each run begins with a rough one in PBEsol, which in a charged cell gives a BRMIX warning, as it starts from neutral atoms. Every run is a single point at a structure that r²SCAN relaxed in our DFT code, in a cell that a learned potential had quenched. A defect's structure is a minimum from a search about one site. It needn't be the lowest there, nor its charge the stable one. The cell has one defect for about 100 O, and a uniform background cancels any charge. Its O are matched to the perfect film's by the least movement, which also names any vacant site, and a distance from the defect is from the nearest of that site and its H. The O K edge is the absorption of X-rays by one O's 1s electron, in the dipole approximation, as the mean of three polarisations. The cell is made self-consistent, without spin, with a whole 1s electron or half of one taken from that O and from the cell, in the meta-GGA r²SCAN or LAK. With that density held, the empty levels are found at four special k-points. A line's energy is its level, plus the cost in total energy of the whole hole in the same functional, plus one constant for each method, which puts crystalline ZnO's highest peak at 537.6 eV, the median of seven published spectra, which span 1.1 eV. Lines are Gaussians, 1 eV wide at half height, and there are no vibrations or excitations of a second electron. Everything is for 528 to 548 eV. The edge is where the cross-section first reaches 0.25 Mb, the mean energy is weighted by it, and a peak is a maximum that stands out by 3% of the highest. An initial-state shift is the depth of r²SCAN's 1s level with no hole, less the mean in the perfect cell. For that, the levels of the half of the atoms that lie furthest from the defect are aligned with the perfect cell's. The O is the hydroxyl's, or at a vacancy the one within 4 Å whose level the vacancy changes most, up or down. It's compared with the O at the same site of the perfect film. A film's spectrum would be the mean over all its O. The initial-state shifts aren't corrected for the charged defect's periodic images or background. In, Ga and Zn count as bonded to O within 2.65, 2.35 and 2.5 Å, and to H within 2.45, 2.2 and 2.25, and H to O within 1.3.", "film's_making": "The film is modelled by 8 cubic, periodic and stoichiometric cells of 180 atoms, with no surface and no hydrogen of their own. A learned potential cooled each from a melt, at 10 K/ps from 1,900 to 700 K, at no pressure. r²SCAN relaxed the cells to zero pressure, though a cube keeps a shear stress of about 1 GPa, and aged them: it put a vacancy (neutral, and +2) or a proton at each O, or a hydride beside each metal atom, relaxed, undid that and relaxed again, and kept any form that was over 0.04 eV lower with no O–O or metal–metal bond. A wider search can still find lower ones. A sputtered or ALD film isn't made so, and its structure may differ.", "known_errors": "At three sites in r²SCAN with a whole hole, a 3×3×3 mesh in place of the four k-points changed the cross-section by 1% on average, and moved the edge and peaks by at most 0.1 eV, though a faint peak can come or go. No larger cell was tried, and no second code has repeated a spectrum.", "lab_check": "Six measured peaks of crystalline β-Ga₂O₃, In₂O₃ and Mg(OH)₂ were compared with our nearest ones. On the scale that we had fixed beforehand, from the highest peaks of ZnO and MgO, r²SCAN's with a whole hole were 1.0 eV off on average, or 30% of the peaks' spacing, which misses our bar of 15%. That matched different peaks of MgO, so after seeing the spectra we set the scale here on ZnO alone. On it the miss is 0.5 eV (15%) with a whole hole in either functional, which is no fresh test. Half a hole does as well on the oxides, but gives no separate first peak in the hydroxide. The heights weren't checked, and we found no measured spectrum of a film like these or of a defect.", "series": "O K edges: oxygen vacancies in amorphous In–Ga oxide (In:Ga = 3:1)", "cell": {"name": "cell 5, site 89", "atoms_with_no_defect": "In54 Ga18 O108", "side_Å": 13.21, "film's_density_g/cm³": 6.51}, "charge": "+2", "metals_about_the_vacant_site_in_the_perfect_film": "In4", "atoms_within_4_Å_of_the_defect_or_described_below,_by_their_numbers_in_this_cell,_xyz_in_Å": "the vacant site: 0.00 0.00 0.00; O 79: 1.62 0.17 -0.49; In 10: 0.60 -1.26 -1.52; In 6: 1.18 1.35 1.24; O 99: -1.62 -0.58 -1.49; O 135: -0.60 2.20 0.60; In 35: -1.65 1.43 -1.00; In 2: -1.23 -1.20 1.96; O 85: 0.35 -2.63 -0.10; O 96: -2.71 0.18 1.15; O 168: -0.46 0.66 2.91; O 148: 0.52 -2.10 2.62; O 153: -2.16 -2.60 0.59; In 18: -2.00 1.95 2.18; O 143: -0.80 1.94 -2.86; O 136: 2.76 0.27 2.25; O 111: 2.13 2.91 -0.34; O 139: 0.21 -0.99 -3.51; In 23: 3.13 1.36 -1.44; In 47: -3.43 -1.55 -0.71", "about_this_form": ["This form is a minimum in r²SCAN, but not in HSE06. Relaxing it in HSE06 in our DFT code led to another structure, with a move of 0.7 Å. All values here, HSE06's included, are at r²SCAN's structure."], "O": "atom 111", "is": "the most changed O within 4 Å", "neighbours_(and_how_many_O_each_metal_has)": "In at 2.06 Å (5 O), In at 2.14 Å (5 O), In at 2.36 Å (6 O), In at 2.42 Å (6 O)", "from_the_defect_Å": 3.62, "in_the_perfect_film": "In at 2.08 Å (5 O), In at 2.11 Å (6 O), In at 2.12 Å (6 O)", "moved_from_there_Å": 0.6, "initial-state_shift_in_r²SCAN_eV": 0.4, "of_which_the_change_from_the_perfect_film_eV": 0.5, "absorption_in_the_perfect_film": {"cross-section_in_Mb_at_every_0.5_eV_from_528_eV": {"r²SCAN, whole hole": "0.00 0.00 0.00 0.00 0.01 0.02 0.09 0.25 0.48 0.79 1.11 1.10 0.75 0.50 0.50 0.61 0.62 0.57 0.58 0.68 0.79 0.81 0.75 0.66 0.58 0.50 0.46 0.44 0.41 0.39 0.31 0.25 0.25 0.28 0.31 0.33 0.34 0.37 0.40 0.42 0.41", "r²SCAN, half a hole": "0.00 0.00 0.00 0.01 0.02 0.07 0.15 0.28 0.46 0.80 1.15 1.16 0.81 0.57 0.63 0.72 0.67 0.63 0.68 0.80 0.91 0.98 0.97 0.86 0.72 0.65 0.61 0.57 0.55 0.46 0.33 0.30 0.32 0.34 0.35 0.36 0.38 0.43 0.46 0.46 0.45", "LAK, whole hole": "0.00 0.00 0.00 0.00 0.01 0.03 0.10 0.27 0.50 0.79 1.09 1.06 0.73 0.50 0.50 0.59 0.59 0.54 0.55 0.65 0.75 0.78 0.73 0.63 0.55 0.48 0.44 0.43 0.40 0.38 0.31 0.25 0.26 0.29 0.31 0.33 0.34 0.36 0.39 0.41 0.39"}, "peaks_in_eV_(and_Mb)": {"r²SCAN, whole hole": "533.2 (1.17), 535.7 (0.63), 538.4 (0.81)", "r²SCAN, half a hole": "533.2 (1.22), 535.5 (0.72), 538.7 (0.99)", "LAK, whole hole": "533.2 (1.13), 535.7 (0.60), 538.5 (0.78)"}, "edge_eV": {"r²SCAN, whole hole": 531.51, "r²SCAN, half a hole": 531.4, "LAK, whole hole": 531.45}, "mean_energy_eV": {"r²SCAN, whole hole": 538.36, "r²SCAN, half a hole": 538.48, "LAK, whole hole": 538.34}}, "absorption_with_the_defect": {"cross-section_in_Mb_at_every_0.5_eV_from_528_eV": {"r²SCAN, whole hole": "0.00 0.00 0.00 0.00 0.01 0.03 0.10 0.28 0.60 0.93 1.18 1.13 0.87 0.65 0.57 0.63 0.71 0.68 0.60 0.59 0.60 0.62 0.62 0.56 0.49 0.40 0.32 0.30 0.32 0.31 0.32 0.32 0.32 0.35 0.38 0.41 0.40 0.36 0.35 0.38 0.43", "r²SCAN, half a hole": "0.00 0.00 0.00 0.00 0.02 0.05 0.14 0.31 0.54 0.92 1.31 1.32 0.98 0.69 0.72 0.84 0.83 0.80 0.81 0.75 0.73 0.77 0.77 0.73 0.62 0.49 0.41 0.40 0.39 0.39 0.39 0.37 0.38 0.41 0.44 0.43 0.40 0.38 0.41 0.45 0.45", "LAK, whole hole": "0.00 0.00 0.00 0.00 0.01 0.04 0.12 0.32 0.64 0.92 1.13 1.09 0.87 0.66 0.56 0.60 0.67 0.65 0.56 0.54 0.56 0.59 0.60 0.55 0.48 0.38 0.31 0.29 0.30 0.31 0.33 0.33 0.33 0.35 0.38 0.41 0.40 0.36 0.34 0.37 0.42"}, "peaks_in_eV_(and_Mb)": {"r²SCAN, whole hole": "533.1 (1.20), 536.1 (0.71), 538.7 (0.63), 545.6 (0.41)", "r²SCAN, half a hole": "533.2 (1.38), 535.7 (0.85), 538.7 (0.78), 545.2 (0.44)", "LAK, whole hole": "533.1 (1.15), 536.1 (0.68), 538.8 (0.60), 545.6 (0.41)"}, "edge_eV": {"r²SCAN, whole hole": 531.43, "r²SCAN, half a hole": 531.35, "LAK, whole hole": 531.36}, "mean_energy_eV": {"r²SCAN, whole hole": 538.12, "r²SCAN, half a hole": 538.18, "LAK, whole hole": 538.1}}, "change_from_the_perfect_film_eV": {"edge": {"r²SCAN, whole hole": -0.08, "r²SCAN, half a hole": -0.05, "LAK, whole hole": -0.09}, "mean energy": {"r²SCAN, whole hole": -0.24, "r²SCAN, half a hole": -0.31, "LAK, whole hole": -0.24}}, "run_times": ["r²SCAN ground state, with core levels and field gradients, in VASP, 2 runs (179 to 180 atoms): 562 to 708 s each on 16 vCPUs (AMD EPYC).", "r²SCAN single point with a core hole, and its absorption at that density, in VASP, 2 runs (179 to 180 atoms): 2,394 to 2,695 s each on 16 vCPUs (Intel Xeon).", "r²SCAN single point with half a core hole, and its absorption at that density, in VASP, 2 runs (179 to 180 atoms): 2,448 to 2,552 s each on 16 vCPUs (AMD EPYC).", "LAK single point with a core hole, and its absorption at that density, in VASP, 2 runs (179 to 180 atoms): 3,116 to 4,675 s each on 16 vCPUs (AMD EPYC).", "LAK ground state, with core levels and field gradients, in VASP, 2 runs (179 to 180 atoms): 501 to 850 s each on 16 vCPUs (Intel Xeon)."]}